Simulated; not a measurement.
{"formula": "ScAgAl", "space_group": "P-62m", "property": "optical response and colour of a metal", "method": {"name": "r²SCAN", "program": "dft", "known_error": "In our tests on 21 metals, its reflectance near 633 nm missed the measured one by 4 percentage points in the median, but by 19 to 28 in copper, TiN and AuAl₂, and in an earlier test by 38 in VN."}, "notes": ["The spectrum is that of independent particles, without local fields or spin–orbit coupling. The free electrons' damping isn't calculated, but taken as 0.1 eV. The transitions between bands are smeared by 0.1 eV, and their lifetimes, which would smooth peaks and dips, are left out.", "A reflectance is a flat surface's at normal incidence, and the colour is that of its mirror reflection in daylight. They and ε are means over polarisations. The film is free-standing and has that mean ε, and the sunlight is AM1.5G. The sphere is far smaller than the wavelength, and a value for a range is a mean over photon energy.", "The lowest plasmon is taken as the first energy at which ε₁ rises through zero with an ε₂ under 2, or under 5 if that zero is sharp. The strongest peak of energy loss can lie far higher. Over 8 eV ε₁ often grazes zero, so the plasmon can be many eV wide, and another zero could have counted. Its energy hasn't been tested against measurement."], "caution": "Some of these results are doubtful; see the notes after them.", "structure": {"cell": {"a": 7.454, "c": 3.484}, "sites": [["Sc", "3f", 0.3942, 0, 0], ["Ag", "1a", 0, 0, 0], ["Ag", "2d", "1/3", "2/3", 0.5], ["Al", "3g", 0.7307, 0, 0.5]], "relaxed_in": "r²SCAN", "starting_structure": "a calculated one from the Open Quantum Materials Database"}, "values": {"unscreened_plasma_energy_of_free_electrons_eV": 2.94, "least_unscreened_plasma_energy_over_polarisations_eV": 1.32, "polarisation_of_plasmon_and_onset": "along c", "lowest_plasmon_eV": 12.37, "interband_onset_eV": null, "reflectance_percent": {"450 nm": 49, "550 nm": 57, "633 nm": 57, "650 nm": 57}, "permittivity_at_633_nm": {"ε1": -3.2, "ε2": 23}, "interband_ε2": {"0.5 eV": 15, "0.75 eV": 44, "1 eV": 65, "1.25 eV": 34, "1.5 eV": 24, "2 eV": 22, "3 eV": 12, "5 eV": 6.5}, "plasmonic_quality_−ε1/ε2_at_633_nm": 0.14, "colour_CIELAB": {"L*": 80, "a*": -2, "b*": 7, "C*": 7}, "sunlight_absorbed_by_an_opaque_piece_percent": 41, "daylight_through_a_10_nm_film_percent": 24, "width_of_hyperbolic_range_eV": 0.25, "absorption_of_a_small_sphere_in_water_um2_per_um3": {"400 to 700 nm": 18, "700 to 1350 nm": 4.6}, "mean_interband_ε2_from_800_to_2500_nm": 40}, "ground_state": {"method": "r²SCAN", "program": "dft", "energy_above_hull_meV_per_atom": 31, "magnetic_order": "none"}, "notes_on_the_results": {"notes": ["The free electrons' plasma energy is 2.94 eV (1.3 across c and 4.7 along c). The plasmon is given for light polarised along c, where the crystal conducts best. That polarisation's ε₁ first rises through zero at 0.62 eV, but with an ε₂ of 22 that is too damped to count as a plasmon. The lowest zero that is sharp, or has little loss, is the plasmon at 12.37 eV.", "Up to 8 eV, the mean ε₂ of the transitions between bands has a local peak of 73 at 0.9 eV. For light polarised along c, the ε₂ of the transitions between bands is already over 1 at 0.3 eV, the lowest energy that is looked at, so no onset is given. A clear window, in which it stays under 1 just above the plasmon, is looked for only where the plasmon lies under 5 eV.", "At 633 nm, by axis, ε is −4.7 + 28i across c and −0.22 + 13i along c. Depending on the polarisation, it reflects 62% across c and 47% along c, a contrast of 15 points.", "The absorption of a small sphere of it in water has no strong, clear peak between 0.5 and 5 eV, but rises to 74 μm² per μm³ by 5 eV. The sphere's plasmon needs ε₁ near −3.5 and a small ε₂.", "From 0.3 eV, the lowest energy that is looked at, to 0.55 eV the crystal is hyperbolic: ε₁ is negative for one polarisation and positive for another, and in both larger in size than ε₂. The loss matters least at 0.44 eV, where ε is 41 + 20i across c and −70 + 34i along c. Its upper end is set by the negative ε₁, and just beyond it ε is −20 + 22i along c.", "r²SCAN puts the filled d bands of Ag too high, so any transitions from them begin too low, in a true metal by some tenths of an eV. Its free electrons move almost only along one direction. Such a metal often opens a gap by a Peierls distortion, which needs a larger cell or less symmetry than the relaxation allows.", "The remaining notes are on the crystal's structure and ground state.", "Another structure of this formula, one from Alexandria in space group P-6m2, lies 8 meV per atom below the crystal."]}, "run_times": {"this_property": ["r²SCAN single point with independent-particle optics (9 atoms, 468 k-points, 116 bands, k·p interpolation between the k-points): 71 s on 4 vCPUs (AMD EPYC)."]}}